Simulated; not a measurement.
{"formula": "Sc6C2I11", "space_group": "P-1", "property": "magnetic ground state among collinear orders", "method": {"name": "r²SCAN+rVV10", "program": "dft", "known_error": "On insulators without a U in our tests, it told rightly whether a magnet has a net moment or is an antiferromagnet in 124 of 135, missed measured ordered moments by 0.4 μB on average, and gave an order to 9 of 22 that really have none. Its competing phases and elements may have used any of our builds. Put on one zero, their energies agreed within 0.13 meV per atom in nine of ten, but about one magnetic run in fifty ended in another state."}, "notes": ["The moments are spins alone, and a site's is that within a sphere whose radius is about 0.4 of its atom's shortest bond.", "A label such as Sc1 counts that element's sites, in the structure's order.", "The values with spin–orbit coupling rest on a further run, with no atom moved and the spins started along c. All the others leave it out."], "caution": "Some of these results are doubtful; see the notes after them.", "values": {"magnetic_order": "antiferromagnetic", "kind_of_order_is_decided_in_this_method": false, "net_moment_μB_per_formula_unit": 0.0, "site_moments_μB": {"Sc1": [0.14, -0.14], "Sc3": [0.13, -0.13], "Sc4": [0.15, -0.15], "Sc5": [0.15, -0.15]}, "with_spin_orbit": {"sizes_of_spin_moments_μB": {"Sc": {"from": 0.0, "to": 0.15}}}, "without_it_on_the_same_k_points": {"sizes_of_spin_moments_μB": {"Sc": {"from": 0.0, "to": 0.15}}}, "list_of_orders": [{"order": "the ground state's order (spins opposed in all of the Sc4–Sc4 pairs at 5.10 Å, all of the Sc4–Sc5 pairs at 6.23 Å, all at 7.33 Å and none of the Sc5–Sc5 pairs at 9.11 Å)", "energy_meV_per_magnetic_atom": -0.6}, {"order": "spins opposed in all of the Sc4–Sc4 pairs at 5.10 Å, none of the Sc4–Sc5 pairs at 6.23 Å, all at 7.33 Å and none of the Sc5–Sc5 pairs at 9.11 Å", "energy_meV_per_magnetic_atom": -0.5}, {"order": "spins opposed in none of the Sc4–Sc4 pairs at 5.10 Å, all of the Sc4–Sc5 pairs at 6.23 Å, all at 7.33 Å and none of the Sc5–Sc5 pairs at 9.11 Å", "energy_meV_per_magnetic_atom": -0.4}, {"order": "parallel spins", "energy_meV_per_magnetic_atom": 0}]}, "structure": {"cell": {"a": 9.066, "b": 10.076, "c": 14.203, "alpha": 89.32, "beta": 104.41, "gamma": 110.5}, "sites": [["Sc", "2i", 0.0687, 0.2208, 0.234], ["Sc", "2i", 0.1138, 0.5239, 0.3799], ["Sc", "2i", 0.1215, 0.5779, 0.8582], ["Sc", "2i", 0.1316, 0.8458, 0.6073], ["Sc", "2i", 0.3282, 0.6525, 0.7038], ["Sc", "2i", 0.3595, 0.9479, 0.8487], ["C", "2i", 0.0661, 0.6525, 0.7017], ["C", "2i", 0.1863, 0.7706, 0.7622], ["I", "2i", 0.1193, 0.3725, 0.0645], ["I", "2i", 0.1199, 0.7012, 0.2264], ["I", "2i", 0.118, 0.0376, 0.8929], ["I", "2i", 0.1224, 0.049, 0.3961], ["I", "2i", 0.1284, 0.3737, 0.5638], ["I", "2i", 0.3613, 0.7845, 0.5214], ["I", "2i", 0.366, 0.4665, 0.8506], ["I", "2i", 0.3767, 0.4476, 0.3504], ["I", "2i", 0.3752, 0.1189, 0.684], ["I", "2i", 0.3719, 0.1264, 0.1912], ["I", "2i", 0.3788, 0.7888, 0.0228]], "relaxed_in": "r²SCAN+rVV10", "starting_structure": "a calculated one from the Materials Project"}, "ground_state": {"method": "r²SCAN+rVV10", "program": "dft", "energy_above_hull_meV_per_atom": 0}, "notes_on_the_results": {"notes": ["By their coarse meshes of k-points, the list's energies can be several meV off.", "The magnetic order is undecided, since the lowest states are too close to rank with confidence. One of them has a net moment of 1.0 μB per formula unit, and the values are for another. Spins are parallel out to 4.49 Å, and opposed in all of the Sc1–Sc5 pairs at 5.00 Å and in all of the Sc3–Sc3 pairs at 5.04 Å. The pairs that I bridges at over 140° are Sc–I–Sc at 6.23 to 6.50 Å (162 to 170°), all opposed.", "This is the lowest state found from 34 collinear starts. The list's distances and energies, per magnetic atom, are from rougher runs with fewer k-points, on the structure relaxed from parallel spins. With the full k-points, and relaxed only where that promised a gain, this state lies 0.5 meV per magnetic atom below parallel spins. Relaxing this order promised next to no gain, so its structure is the one to which the parallel start relaxed. The gap depends on the order: in r²SCAN+rVV10 and on the same k-points, another state, with a net moment of 1.0 μB per formula unit, has a gap that is 0.18 eV narrower. The list leaves out further states, from −0.4 up. The atoms that count as magnetic here are 2/3 of the Sc.", "Where a spin is spread over several atoms, as here, the gap in r²SCAN+rVV10 was typically about half of HSE06's in our tests."]}}